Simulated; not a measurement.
{"formula": "Sr3ScIrO6", "space_group": "R-3c", "property": "Seebeck coefficient against doping and temperature", "of": {"carriers": "holes"}, "method": {"name": "Boltzmann equation at a constant relaxation time, on r²SCAN's bands with spin–orbit coupling", "program": "The DFT code and BoltzTraP2 26.3.1", "known_error": "In our only tests with gaps over 1 eV in r²SCAN, on three oxides and TiCoSb, whose gaps reach 2.2 eV, it fell short of all 14 measured coefficients, typically by a third."}, "notes": ["BoltzTraP2 interpolated the bands from 103 k-points that symmetry leaves distinct, and misses further points near the edges by about 1 meV.", "Each mass is that of one parabolic band with as many holes and the same conductivity or Seebeck coefficient.", "The values without an axis are for grains of all orientations side by side.", "While one sign of carrier conducts, the coefficient depends on how the relaxation time changes with energy, and not on its length. The second set of values has scattering in proportion to the density of states, which in doped crystals missed measurements by more, nearly always falling short, and sometimes had the wrong sign.", "Doping only moves the Fermi level in the static crystal's bands, which is crude at 10²¹ per cm³. Phonon drag and polarons are left out, and whether the crystal can be so doped or so heated isn't calculated.", "The remaining notes are on the crystal's structure and ground state.", "In our tests on compounds of Rh, Ir, Pd, Pt or Au with oxygen or a halogen, the gap in r²SCAN was typically 30 to 50% narrower than HSE06's, which may itself be too wide.", "With spin–orbit coupling a gap in r²SCAN is usually too narrow, so it needn't be nearer the real one than the gap without."], "caution": "Some of these results are doubtful; see the notes after them.", "structure": {"cell": {"a": 9.674, "c": 11.141}, "sites": [["Sr", "18e", 0.3692, 0, 0.25], ["Sc", "6a", 0, 0, 0.25], ["Ir", "6b", 0, 0, 0], ["O", "36f", 0.0198, 0.1731, 0.3799]], "relaxed_in": "r²SCAN", "starting_structure": "a guess, made by putting other elements into another crystal's structure, and relaxing or resizing it with learned potentials"}, "values": {"net_doping_per_cm3": [1e+18, 1e+19, 1e+20, 1e+21], "seebeck_coefficient_microvolt_per_K": {"300 K": [785, 587, 388, 185], "600 K": [804, 605, 406, 202], "900 K": [812, 614, 415, 212]}, "seebeck_coefficient_with_scattering_by_density_of_states_microvolt_per_K": {"300 K": [786, 587, 389, 188], "600 K": [806, 608, 409, 205], "900 K": [815, 617, 418, 215]}, "seebeck_coefficient_by_axis_microvolt_per_K": {"a": {"300 K": [774, 575, 376, 175], "600 K": [801, 603, 404, 201], "900 K": [812, 613, 414, 211]}, "c": {"300 K": [799, 600, 401, 195], "600 K": [806, 608, 409, 203], "900 K": [813, 615, 416, 212]}}, "conductivity_over_relaxation_time_1e18_per_ohm_m_s": {"300 K": [0.0027, 0.027, 0.26, 2.5], "600 K": [0.0018, 0.018, 0.18, 1.7], "900 K": [0.0013, 0.013, 0.13, 1.2]}, "conductivity_over_relaxation_time_by_axis_1e18_per_ohm_m_s": {"a": {"300 K": [0.0021, 0.021, 0.21, 1.9], "600 K": [0.0014, 0.014, 0.14, 1.3], "900 K": [0.00099, 0.0099, 0.099, 0.92]}, "c": {"300 K": [0.0038, 0.038, 0.38, 3.7], "600 K": [0.0027, 0.027, 0.27, 2.6], "900 K": [0.002, 0.02, 0.2, 1.9]}}, "fermi_level_below_the_valence_band_top_eV": {"300 K": [-0.19, -0.13, -0.07, -0.01], "600 K": [-0.42, -0.3, -0.18, -0.05], "900 K": [-0.66, -0.48, -0.3, -0.11]}, "conductivity_mass_in_electron_masses": {"300 K": [11, 11, 11, 11], "600 K": [15, 15, 15, 17], "900 K": [21, 21, 21, 23]}, "seebeck_mass_in_electron_masses": {"300 K": [9.6, 9.6, 9.5, 8.4], "600 K": [5.5, 5.5, 5.5, 4.9], "900 K": [3.9, 3.9, 3.9, 3.5]}, "highest_power_factor_over_relaxation_time_1e10_W_per_m_K2_s": {"300 K": 8.6, "600 K": 7.0, "900 K": 5.5}, "doping_at_that_power_factor_per_cm3": {"300 K": 9e+20, "600 K": 1e+21, "900 K": 1e+21}, "seebeck_coefficient_at_that_power_factor_microvolt_per_K": {"300 K": 195, "600 K": 202, "900 K": 212}, "gap_of_these_bands_eV": 2.71}, "ground_state": {"method": "r²SCAN", "program": "dft", "energy_above_hull_meV_per_atom": 0, "magnetic_order": "none"}, "notes_on_the_results": {"notes": ["The holes are so heavy that they may hop rather than move in bands, which the calculation assumes.", "The bands have a gap of 2.71 eV, against a gap of 2.82 eV without spin–orbit coupling.", "Within 0.3 eV of their top, the valence bands have maxima at the zone-boundary point k = (0.5, 0.5, 0) (one valley), at the zone-boundary point k = (0, 1, 0.5) (one valley, 0.02 eV lower) and at Γ (one valley, 0.02 eV lower). Here k is in the reciprocal axes of the conventional cell. Valleys with a barrier of under 15 meV between them count as one.", "The highest power factor is sought among the dopings of 10¹⁷ to 10²¹ per cm³ that give the coefficient the carriers' own sign, and leave the Fermi level within 0.5 eV of the gap. At 600 and 900 K it is still rising at one of those limits."]}, "run_times": {"this_property": ["r²SCAN+SOC single point with band energies, 3 runs (22 atoms, 32 k-points): from 20 s (bands at 23 k-points) to 35 s (bands at 73 k-points) on 16 vCPUs, summing to 80 s.", "BoltzTraP2, band interpolation and Boltzmann transport (22 atoms, 16 bands, 103 irreducible k-points): 5 s on 4 vCPUs (AMD EPYC).", "BoltzTraP2, band interpolation and search for valleys (22 atoms, 16 bands, 103 irreducible k-points): 3 s on 4 vCPUs (AMD EPYC).", "Together these used 22 vCPU-minutes."]}}